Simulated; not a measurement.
{"conductor": "TiSi2 (C49)", "space_group": "Cmcm (63)", "shape": "a free-standing (001) film", "atoms_in_the_bare_cut's_repeat": "Ti4Si8", "nominal_thickness_nm_at_r²SCAN's_lattice": 0.71, "series": ["The (001) films of TiSi2 (C49)", "Conductors' bare films of about 0.7 nm in thickness"], "about": "The ballistic conductance counts the channels that are open along the current, with the atoms at rest. It's the most that this perfect periodic structure could pass, with ideal contacts, and isn't a resistivity: a real line conducts far less once it's longer than a mean free path, and roughness can scatter its surface's states most.", "method": "Plane-wave PAW DFT in VASP, in r²SCAN, PBEsol and RPBE, at 450 eV, with the datasets Si and Ti_pv, about 15 Å of vacuum and no dipole correction. The structure is r²SCAN's, and in PBEsol and RPBE it's scaled evenly to that method's own bulk volume, without being relaxed again. The self-consistent run, which gives the work function, has a Gaussian smearing of 0.06 eV, and k-points that span 60 Å or more. In its fixed potential we took the bands and their slopes at 856 k-points in r²SCAN, on a mesh that is 3 times as fine near the Fermi level. Our own script then continued each level linearly across its cell of that mesh, found the chemical potential at 300 K, and averaged the number of open channels over the electrons' energies. The bulk's values are calculated likewise, along the same direction. The nominal thickness is that of a layer that holds the conductor's atoms at the bulk's mean volume for an atom. The excess energy is at 0 K, over as much of the bulk crystal as its atoms make. 1 fΩ m² is 10⁻¹⁵ Ω m², and one quantum is 77.5 µS.", "structure_found_by": "It's a flat cut through the crystal. It keeps r²SCAN's bulk lattice along its plane, in the shortest repeat. PBEsol relaxed all its atoms, both as cut and from a shaken start with no symmetry. The shaken one ended no lower, to within 5 meV, so r²SCAN then relaxed the other. Longer repeats and other packings weren't searched, so it needn't be the lowest form, and a real film might reconstruct or break up. r²SCAN's relaxation has 0.1 eV of smearing, and k-points that span 40 Å or more. With those it also tried a start with parallel moments and one with mixed signs. No moment of 0.1 μB stayed that lowers the cell by 3 meV, so the final runs start with no spin.", "tests": "Our sums gave free electrons' exact conductance within 1% in one, two and three dimensions, but they can miscount at a node or a small gap, usually upwards, unless the mesh there is very fine. Several metals' bulk conductances are within about 1% of those that a second code, our DFT code, gave by another method, and CoSi's and CuAl2's within 3%. A finer mesh moved most tested bulks' by at most about 1%. In seven films, of Cu, Ru, Mo, NiAl, MoP, CoSi and NbAs, a cutoff of 600 eV, 5 Å more vacuum, denser k-points or a finer mesh for the bands moved r²SCAN's conductance by at most 1.1%, its excess energy by 0.4% and its work function by 0.03 eV (0.7%). ", "lab_check": "The conductance hasn't been checked against measurements. The work functions missed our check, on 24 clean faces of ten elements, in films of 1.5 nm or more, against Derry, Kern and Worth's recommended values (as arXiv:1902.07811 quotes them). On average r²SCAN's were 0.28 eV (5.9%) off, PBEsol's 0.20 eV (4.2%) and RPBE's 0.41 eV (8.7%), mostly too low, where our mark was 5%. Their changes between faces were 38 to 43% off, against a mark of 35%, though about 89% had the right sign.", "results": {"r²SCAN": {"ballistic_conductance_along": {"[100]": {"in_quanta_of_2e2_over_h_per_nm_of_width": 4.65, "per_area_of_the_cross_section_per_fOhm_m2": 0.505, "the_bulk's_per_fOhm_m2": 0.362, "over_the_bulk's": 1.39, "quanta_with_the_chemical_potential_shifted_by_eV": {"-0.2": 4.55, "-0.1": 4.63, "+0.1": 4.2, "+0.2": 3.5}, "conductivity_over_the_bulk's_if_all_states_had_one_lifetime": 1.18}, "[1-10]": {"in_quanta_of_2e2_over_h_per_nm_of_width": 5.23, "per_area_of_the_cross_section_per_fOhm_m2": 0.569, "the_bulk's_per_fOhm_m2": 0.238, "over_the_bulk's": 2.39, "quanta_with_the_chemical_potential_shifted_by_eV": {"-0.2": 5.04, "-0.1": 5.38, "+0.1": 4.22, "+0.2": 3.17}, "conductivity_over_the_bulk's_if_all_states_had_one_lifetime": 3.11}}, "density_of_states_at_the_chemical_potential_per_eV_and_atom_of_the_conductor": 0.47, "the_bulk's_density_of_states": 0.249, "work_function_eV": 4.51, "excess_energy_eV_per_atom": 0.426, "excess_energy_per_nominal_surface_J_m2": 1.72}, "PBEsol": {"lengths_scaled_by": 0.994, "ballistic_conductance_along": {"[100]": {"in_quanta_of_2e2_over_h_per_nm_of_width": 4.86, "per_area_of_the_cross_section_per_fOhm_m2": 0.532, "the_bulk's_per_fOhm_m2": 0.378, "over_the_bulk's": 1.4, "quanta_with_the_chemical_potential_shifted_by_eV": {"-0.2": 4.78, "-0.1": 4.75, "+0.1": 4.49, "+0.2": 3.51}, "conductivity_over_the_bulk's_if_all_states_had_one_lifetime": 1.19}, "[1-10]": {"in_quanta_of_2e2_over_h_per_nm_of_width": 5.29, "per_area_of_the_cross_section_per_fOhm_m2": 0.578, "the_bulk's_per_fOhm_m2": 0.252, "over_the_bulk's": 2.3, "quanta_with_the_chemical_potential_shifted_by_eV": {"-0.2": 5.01, "-0.1": 5.37, "+0.1": 4.18, "+0.2": 3.08}, "conductivity_over_the_bulk's_if_all_states_had_one_lifetime": 2.78}}, "density_of_states_at_the_chemical_potential_per_eV_and_atom_of_the_conductor": 0.517, "the_bulk's_density_of_states": 0.263, "work_function_eV": 4.51, "excess_energy_eV_per_atom": 0.461, "excess_energy_per_nominal_surface_J_m2": 1.88}, "RPBE": {"lengths_scaled_by": 1.0098, "ballistic_conductance_along": {"[100]": {"in_quanta_of_2e2_over_h_per_nm_of_width": 4.64, "per_area_of_the_cross_section_per_fOhm_m2": 0.499, "the_bulk's_per_fOhm_m2": 0.357, "over_the_bulk's": 1.4, "quanta_with_the_chemical_potential_shifted_by_eV": {"-0.2": 4.77, "-0.1": 4.56, "+0.1": 4.18, "+0.2": 3.29}, "conductivity_over_the_bulk's_if_all_states_had_one_lifetime": 1.17}, "[1-10]": {"in_quanta_of_2e2_over_h_per_nm_of_width": 5.19, "per_area_of_the_cross_section_per_fOhm_m2": 0.559, "the_bulk's_per_fOhm_m2": 0.238, "over_the_bulk's": 2.35, "quanta_with_the_chemical_potential_shifted_by_eV": {"-0.2": 5.04, "-0.1": 5.3, "+0.1": 4.01, "+0.2": 2.94}, "conductivity_over_the_bulk's_if_all_states_had_one_lifetime": 2.9}}, "density_of_states_at_the_chemical_potential_per_eV_and_atom_of_the_conductor": 0.525, "the_bulk's_density_of_states": 0.27, "work_function_eV": 4.33, "excess_energy_eV_per_atom": 0.37, "excess_energy_per_nominal_surface_J_m2": 1.46}}, "agreement_on_the_conductance_per_area": {"[100]": {"range_across_methods_as_percent_of_their_mean": 6, "it_is": "above the bulk's in every method"}, "[1-10]": {"range_across_methods_as_percent_of_their_mean": 3, "it_is": "above the bulk's in every method"}}, "inside_the_film": {"about": "In r²SCAN. The shares of the conductance along [100] weigh each state by its projections on the atoms' spheres, which favour d orbitals.", "layers": 4, "spacings_of_the_top_layers_in_the_bulk_and_here_A": [[1.783, 1.752], [1.783, 1.841], [1.783, 1.752]], "percent_of_the_conductance_by_layer_from_the_top": [["TiSi2", 27.7], ["TiSi2", 22.3], ["TiSi2", 22.3], ["TiSi2", 27.7]]}, "structure_in_r²SCAN": {"repeat_A": [[3.5282, 0.0, 0.0], [1.7641, 6.7629, 0.0]], "currents'_directions": {"[100]": [1.0, 0.0, 0.0], "[1-10]": [0.252, -0.968, 0.0]}, "atoms_A": [["Si", 5.292, -3.365, 7.511], ["Si", 5.292, 0.579, 7.369], ["Ti", 3.528, -1.358, 7.554], ["Si", 3.528, -3.371, 9.2], ["Si", 5.292, -0.797, 9.279], ["Ti", 1.764, -5.404, 9.21], ["Si", 5.292, -3.392, 11.1], ["Si", 5.292, 0.797, 11.021], ["Ti", 3.528, -1.359, 11.09], ["Si", 3.528, -3.398, 12.789], ["Si", 5.292, -0.579, 12.931], ["Ti", 1.764, -5.405, 12.746]]}, "run_times": ["r²SCAN relaxation of a bulk crystal, in VASP, 2 runs (6 atoms): 96 to 441 s each on 16 vCPUs (AMD EPYC, Intel Xeon).", "r²SCAN bands of a bulk crystal, in VASP (6 atoms): 3,177 s on 32 vCPUs (Intel Xeon).", "PBEsol relaxation of a bulk crystal, in VASP, 2 runs (6 atoms): 54 to 194 s each on 16 vCPUs (AMD EPYC, Intel Xeon).", "PBEsol bands of a bulk crystal, in VASP (6 atoms): 1,319 s on 32 vCPUs (Intel Xeon).", "RPBE relaxation of a bulk crystal, in VASP, 2 runs (6 atoms): 70 to 260 s each on 16 vCPUs (AMD EPYC, Intel Xeon).", "RPBE bands of a bulk crystal, in VASP (6 atoms): 2,417 s on 32 vCPUs (AMD EPYC).", "PBEsol relaxation of a film, in VASP, 2 runs (12 atoms): 294 to 456 s each on 16 vCPUs (AMD EPYC).", "r²SCAN relaxation of a film, in VASP (12 atoms): 541 s on 16 vCPUs (AMD EPYC).", "r²SCAN single point of a film, in VASP, 2 runs (12 atoms): 508 to 698 s each on 16 vCPUs (AMD EPYC).", "r²SCAN bands of a film, in VASP (12 atoms): 3,426 s on 16 vCPUs (AMD EPYC).", "r²SCAN single point of a bulk crystal, in VASP (6 atoms): 439 s on 16 vCPUs (AMD EPYC).", "PBEsol bands of a film, in VASP (12 atoms): 2,402 s on 16 vCPUs (AMD EPYC).", "PBEsol single point of a bulk crystal, in VASP (6 atoms): 189 s on 16 vCPUs (AMD EPYC).", "RPBE bands of a film, in VASP (12 atoms): 2,189 s on 16 vCPUs (AMD EPYC).", "RPBE single point of a bulk crystal, in VASP (6 atoms): 227 s on 16 vCPUs (Intel Xeon)."]}